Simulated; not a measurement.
{"material": "amorphous Al₀.₅Ta₀.₅O₁.₂₂N₀.₅₂ on 4H-SiC", "family": "amorphous insulators on GaN and silicon carbide", "design": {"channel": "4H-SiC", "host": "Al", "guest": "Ta", "share": 0.5, "nitrogen": 0.3}, "what": "one periodic stack of amorphous Al₀.₅Ta₀.₅O₁.₂₂N₀.₅₂ and 4H-SiC(0001), with two interfaces", "formula": "Al20Ta20C120H24N24O56Si120", "method": "Quenched from the melt with the learned potential PET-MAD, and partly relaxed in r²SCAN with the channel's inner planes held. The barriers use this stack's line-up, HSE06 edges for the channel, and dielectric-dependent PBE0 edges for the vibrating glass. The channel is two mirrored halves, whose backs are capped with hydrogen and face each other across a gap.", "check_against_measurements": {"summary": "Barriers for holes were compared with 18 photoemission values from three groups, mostly of simple oxides on GaN. A change of insulator within one group's values was 0.63 eV off, against 1.03 eV for predicting no change, but among the metal oxides alone it was hardly better than predicting no change. Barriers for electrons failed the same check (1.6 eV off, no better than no change), and oxynitrides, the interface's own dipole and the other properties are unchecked.", "properties": {"barrier for holes": {"bar": "missed, with an error in a change of 0.63 eV, where 0.5 was allowed and predicting no change gives 1.03", "least_change_taken_as_resolved": "0.65 eV"}}, "failed": {"barrier for electrons": "an error in a change of 1.63 eV, against a bar of 0.50 and 1.60 for predicting no change"}}, "known_limit": "Against 12 measured cases on GaN and SiC, ten of this method's conduction edges were within about 0.8 eV, as often high as low. MgO's was about 3 eV too low, and that of an oxide of Al and Ti 1.5 eV too high. So a change in the barrier for electrons between insulators was no better than predicting none.", "caveats": ["By our own rule, a cell is partly crystallised if its cations' strongest Bragg peak is over half a perfect crystal's. Glassy ones have 0.15 to 0.4 of it, and some lie between.", "The hybrid's gaps of these glasses can miss those of real films by about 2 eV either way. Silica's is 9.9 eV against a measured 8.9 (Afanas'ev and Stesmans, 2000), and MgO's barriers on GaN are 2.3 eV for holes and 0.1 for electrons, against a measured 1.2 and 2.8 (Supardan and colleagues, 2019)."], "against_photoemission": "This very pair wasn't compared. In the check's Al₂O₃ on 4H-SiC, the insulator's conduction edge over the channel's valence edge is 0.82 eV below one group's measured value, and the barrier for holes is 0.71 eV above one group's measured value. In the check's Al₂Hf₂O₇ on 4H-SiC, the insulator's conduction edge over the channel's valence edge is 0.24 eV below one group's measured value, and the barrier for holes is 1.01 eV above one group's measured value. Nitrogen moves the valence edge, and this design may miss by another amount.", "quench_ps": 14.1, "partly_crystallised": false, "strongest_bragg_peak_of_the_cations": 0.211, "barriers_ev": {"electrons": -0.103, "holes": 1.444}, "r2scan_gap_at_one_k_point_ev": 1.609, "largest_force_left_ev_angstrom": 0.059, "structure_from_learned_potential": {"lattice_angstrom": [[9.228, 5.328, 0.0], [-9.228, 5.328, 0.0], [0.0, 0.0, 45.364]], "sites_fractional": [["Si", 0.0019, 0.5012, 0.6045], ["Si", 0.1717, 0.8392, 0.6037], ["Si", 0.0089, 0.0048, 0.605], ["Si", 0.1692, 0.3345, 0.604], ["Si", 0.3378, 0.6676, 0.6038], ["Si", 0.3411, 0.1732, 0.6041], ["Si", 0.5026, 0.5031, 0.6034], ["Si", 0.6722, 0.8424, 0.6056], ["Si", 0.5067, 0.0049, 0.602], ["Si", 0.6719, 0.3422, 0.6041], ["Si", 0.8446, 0.6734, 0.6056], ["Si", 0.8399, 0.1714, 0.6034], ["C", 0.17, 0.6699, 0.5913], ["C", 0.3389, 0.0044, 0.5899], ["C", 0.1727, 0.17, 0.5901], ["C", 0.3358, 0.5013, 0.5896], ["C", 0.504, 0.8361, 0.59], ["C", 0.5047, 0.3381, 0.5896], ["C", 0.6734, 0.6729, 0.5925], ["C", 0.8404, 0.0045, 0.5907], ["C", 0.673, 0.1731, 0.5902], ["C", 0.8386, 0.5058, 0.5902], ["C", 0.0054, 0.838, 0.5901], ["C", 0.0041, 0.337, 0.5899], ["Si", 0.1669, 0.667, 0.549], ["Si", 0.3338, 0.0007, 0.5484], ["Si", 0.1676, 0.1671, 0.5487], ["Si", 0.3334, 0.4997, 0.5484], ["Si", 0.5006, 0.8334, 0.5485], ["Si", 0.5004, 0.334, 0.5484], ["Si", 0.6682, 0.6681, 0.5495], ["Si", 0.8347, 0.0006, 0.5489], ["Si", 0.6679, 0.1681, 0.5485], ["Si", 0.8341, 0.5012, 0.5487], ["Si", 0.0005, 0.8339, 0.5487], ["Si", 0.0005, 0.3338, 0.5485], ["C", 0.1667, 0.5, 0.5348], ["C", 0.3333, 0.8333, 0.5348], ["C", 0.1667, 1.0, 0.5348], ["C", 0.3333, 0.3333, 0.5348], ["C", 0.5, 0.6667, 0.5348], ["C", 0.5, 0.1667, 0.5348], ["C", 0.6667, 0.5, 0.5348], ["C", 0.8333, 0.8333, 0.5348], ["C", 0.6667, 1.0, 0.5348], ["C", 0.8333, 0.3333, 0.5348], ["C", 0.0, 0.6667, 0.5348], ["C", 0.0, 0.1667, 0.5348], ["Si", 0.1667, 0.5, 0.4931], ["Si", 0.3333, 0.8333, 0.4931], ["Si", 0.1667, 1.0, 0.4931], ["Si", 0.3333, 0.3333, 0.4931], ["Si", 0.5, 0.6667, 0.4931], ["Si", 0.5, 0.1667, 0.4931], ["Si", 0.6667, 0.5, 0.4931], ["Si", 0.8333, 0.8333, 0.4931], ["Si", 0.6667, 1.0, 0.4931], ["Si", 0.8333, 0.3333, 0.4931], ["Si", 0.0, 0.6667, 0.4931], ["Si", 0.0, 0.1667, 0.4931], ["C", 0.1667, 0.6667, 0.4792], ["C", 0.3333, 0.0, 0.4792], ["C", 0.1667, 0.1667, 0.4792], ["C", 0.3333, 0.5, 0.4792], ["C", 0.5, 0.8333, 0.4792], ["C", 0.5, 0.3333, 0.4792], ["C", 0.6667, 0.6667, 0.4792], ["C", 0.8333, 0.0, 0.4792], ["C", 0.6667, 0.1667, 0.4792], ["C", 0.8333, 0.5, 0.4792], ["C", 0.0, 0.8333, 0.4792], ["C", 0.0, 0.3333, 0.4792], ["Si", 0.1667, 0.6667, 0.4376], ["Si", 0.3333, 0.0, 0.4376], ["Si", 0.1667, 0.1667, 0.4376], ["Si", 0.3333, 0.5, 0.4376], ["Si", 0.5, 0.8333, 0.4376], ["Si", 0.5, 0.3333, 0.4376], ["Si", 0.6667, 0.6667, 0.4376], ["Si", 0.8333, 0.0, 0.4376], ["Si", 0.6667, 0.1667, 0.4376], ["Si", 0.8333, 0.5, 0.4376], ["Si", 0.0, 0.8333, 0.4376], ["Si", 0.0, 0.3333, 0.4376], ["C", 1.0, 0.5, 0.4238], ["C", 0.1667, 0.8333, 0.4238], ["C", 0.0, 0.0, 0.4238], ["C", 0.1667, 0.3333, 0.4238], ["C", 0.3333, 0.6667, 0.4238], ["C", 0.3333, 0.1667, 0.4238], ["C", 0.5, 0.5, 0.4238], ["C", 0.6667, 0.8333, 0.4238], ["C", 0.5, 1.0, 0.4238], ["C", 0.6667, 0.3333, 0.4238], ["C", 0.8333, 0.6667, 0.4238], ["C", 0.8333, 0.1667, 0.4238], ["Si", 1.0, 0.5, 0.3821], ["Si", 0.1667, 0.8333, 0.3821], ["Si", 0.0, 0.0, 0.3821], ["Si", 0.1667, 0.3333, 0.3821], ["Si", 0.3333, 0.6667, 0.3821], ["Si", 0.3333, 0.1667, 0.3821], ["Si", 0.5, 0.5, 0.3821], ["Si", 0.6667, 0.8333, 0.3821], ["Si", 0.5, 1.0, 0.3821], ["Si", 0.6667, 0.3333, 0.3821], ["Si", 0.8333, 0.6667, 0.3821], ["Si", 0.8333, 0.1667, 0.3821], ["C", 0.1667, 0.6667, 0.3682], ["C", 0.3333, 0.0, 0.3682], ["C", 0.1667, 0.1667, 0.3682], ["C", 0.3333, 0.5, 0.3682], ["C", 0.5, 0.8333, 0.3682], ["C", 0.5, 0.3333, 0.3682], ["C", 0.6667, 0.6667, 0.3682], ["C", 0.8333, 0.0, 0.3682], ["C", 0.6667, 0.1667, 0.3682], ["C", 0.8333, 0.5, 0.3682], ["C", 0.0, 0.8333, 0.3682], ["C", 0.0, 0.3333, 0.3682], ["H", 0.1667, 0.6667, 0.3446], ["H", 0.3333, 0.0, 0.3446], ["H", 0.1667, 0.1667, 0.3446], ["H", 0.3333, 0.5, 0.3446], ["H", 0.5, 0.8333, 0.3446], ["H", 0.5, 0.3333, 0.3446], ["H", 0.6667, 0.6667, 0.3446], ["H", 0.8333, 0.0, 0.3446], ["H", 0.6667, 0.1667, 0.3446], ["H", 0.8333, 0.5, 0.3446], ["H", 0.0, 0.8333, 0.3446], ["H", 0.0, 0.3333, 0.3446], ["Si", 0.9995, 0.5002, 0.9989], ["Si", 0.1642, 0.8345, 0.9994], ["Si", 0.9929, 0.9959, 0.9998], ["Si", 0.1591, 0.332, 0.9988], ["Si", 0.3326, 0.67, 0.0012], ["Si", 0.3301, 0.167, 0.9999], ["Si", 0.4918, 0.5012, 0.9985], ["Si", 0.6633, 0.8337, 0.0], ["Si", 0.4971, 0.0017, 0.9996], ["Si", 0.6607, 0.3349, 0.9984], ["Si", 0.8281, 0.6664, 0.9998], ["Si", 0.8264, 0.1648, 0.9993], ["C", 0.1638, 0.6673, 0.0134], ["C", 0.3308, 0.0009, 0.0141], ["C", 0.1616, 0.1661, 0.013], ["C", 0.3259, 0.4987, 0.0136], ["C", 0.4994, 0.836, 0.0142], ["C", 0.4955, 0.3355, 0.0136], ["C", 0.6613, 0.6661, 0.0135], ["C", 0.8292, 0.9998, 0.0139], ["C", 0.6635, 0.169, 0.0134], ["C", 0.8317, 0.5003, 0.0122], ["C", 0.9961, 0.8316, 0.0138], ["C", 0.9947, 0.3319, 0.013], ["Si", 0.1659, 0.6667, 0.0552], ["Si", 0.3332, 0.0004, 0.0553], ["Si", 0.166, 0.1668, 0.055], ["Si", 0.3319, 0.4991, 0.0552], ["Si", 0.5003, 0.8341, 0.0556], ["Si", 0.4993, 0.3338, 0.055], ["Si", 0.6656, 0.6664, 0.0552], ["Si", 0.8326, 1.0, 0.0554], ["Si", 0.666, 0.1672, 0.055], ["Si", 0.8331, 0.4999, 0.0547], ["Si", 0.9995, 0.8331, 0.0553], ["Si", 0.9991, 0.333, 0.0551], ["C", 0.1667, 0.5, 0.0693], ["C", 0.3333, 0.8333, 0.0693], ["C", 0.1667, 1.0, 0.0693], ["C", 0.3333, 0.3333, 0.0693], ["C", 0.5, 0.6667, 0.0693], ["C", 0.5, 0.1667, 0.0693], ["C", 0.6667, 0.5, 0.0693], ["C", 0.8333, 0.8333, 0.0693], ["C", 0.6667, 1.0, 0.0693], ["C", 0.8333, 0.3333, 0.0693], ["C", 0.0, 0.6667, 0.0693], ["C", 0.0, 0.1667, 0.0693], ["Si", 0.1667, 0.5, 0.111], ["Si", 0.3333, 0.8333, 0.111], ["Si", 0.1667, 1.0, 0.111], ["Si", 0.3333, 0.3333, 0.111], ["Si", 0.5, 0.6667, 0.111], ["Si", 0.5, 0.1667, 0.111], ["Si", 0.6667, 0.5, 0.111], ["Si", 0.8333, 0.8333, 0.111], ["Si", 0.6667, 1.0, 0.111], ["Si", 0.8333, 0.3333, 0.111], ["Si", 0.0, 0.6667, 0.111], ["Si", 0.0, 0.1667, 0.111], ["C", 0.1667, 0.6667, 0.1249], ["C", 0.3333, 0.0, 0.1249], ["C", 0.1667, 0.1667, 0.1249], ["C", 0.3333, 0.5, 0.1249], ["C", 0.5, 0.8333, 0.1249], ["C", 0.5, 0.3333, 0.1249], ["C", 0.6667, 0.6667, 0.1249], ["C", 0.8333, 0.0, 0.1249], ["C", 0.6667, 0.1667, 0.1249], ["C", 0.8333, 0.5, 0.1249], ["C", 0.0, 0.8333, 0.1249], ["C", 0.0, 0.3333, 0.1249], ["Si", 0.1667, 0.6667, 0.1665], ["Si", 0.3333, 0.0, 0.1665], ["Si", 0.1667, 0.1667, 0.1665], ["Si", 0.3333, 0.5, 0.1665], ["Si", 0.5, 0.8333, 0.1665], ["Si", 0.5, 0.3333, 0.1665], ["Si", 0.6667, 0.6667, 0.1665], ["Si", 0.8333, 0.0, 0.1665], ["Si", 0.6667, 0.1667, 0.1665], ["Si", 0.8333, 0.5, 0.1665], ["Si", 0.0, 0.8333, 0.1665], ["Si", 0.0, 0.3333, 0.1665], ["C", 1.0, 0.5, 0.1803], ["C", 0.1667, 0.8333, 0.1803], ["C", 0.0, 0.0, 0.1803], ["C", 0.1667, 0.3333, 0.1803], ["C", 0.3333, 0.6667, 0.1803], ["C", 0.3333, 0.1667, 0.1803], ["C", 0.5, 0.5, 0.1803], ["C", 0.6667, 0.8333, 0.1803], ["C", 0.5, 1.0, 0.1803], ["C", 0.6667, 0.3333, 0.1803], ["C", 0.8333, 0.6667, 0.1803], ["C", 0.8333, 0.1667, 0.1803], ["Si", 1.0, 0.5, 0.222], ["Si", 0.1667, 0.8333, 0.222], ["Si", 0.0, 0.0, 0.222], ["Si", 0.1667, 0.3333, 0.222], ["Si", 0.3333, 0.6667, 0.222], ["Si", 0.3333, 0.1667, 0.222], ["Si", 0.5, 0.5, 0.222], ["Si", 0.6667, 0.8333, 0.222], ["Si", 0.5, 1.0, 0.222], ["Si", 0.6667, 0.3333, 0.222], ["Si", 0.8333, 0.6667, 0.222], ["Si", 0.8333, 0.1667, 0.222], ["C", 0.1667, 0.6667, 0.2359], ["C", 0.3333, 0.0, 0.2359], ["C", 0.1667, 0.1667, 0.2359], ["C", 0.3333, 0.5, 0.2359], ["C", 0.5, 0.8333, 0.2359], ["C", 0.5, 0.3333, 0.2359], ["C", 0.6667, 0.6667, 0.2359], ["C", 0.8333, 0.0, 0.2359], ["C", 0.6667, 0.1667, 0.2359], ["C", 0.8333, 0.5, 0.2359], ["C", 0.0, 0.8333, 0.2359], ["C", 0.0, 0.3333, 0.2359], ["H", 0.1667, 0.6667, 0.2595], ["H", 0.3333, 0.0, 0.2595], ["H", 0.1667, 0.1667, 0.2595], ["H", 0.3333, 0.5, 0.2595], ["H", 0.5, 0.8333, 0.2595], ["H", 0.5, 0.3333, 0.2595], ["H", 0.6667, 0.6667, 0.2595], ["H", 0.8333, 0.0, 0.2595], ["H", 0.6667, 0.1667, 0.2595], ["H", 0.8333, 0.5, 0.2595], ["H", 0.0, 0.8333, 0.2595], ["H", 0.0, 0.3333, 0.2595], ["Al", 0.3301, 0.1383, 0.8206], ["Ta", 0.6023, 0.2556, 0.7691], ["O", 0.8169, 0.5762, 0.8481], ["N", 0.56, 0.0853, 0.7488], ["O", 0.4896, 0.4931, 0.6395], ["N", 0.9865, 0.9914, 0.9616], ["O", 0.1396, 0.3124, 0.9616], ["N", 0.0197, 0.6834, 0.6903], ["O", 0.0157, 0.4942, 0.9627], ["O", 0.9417, 0.646, 0.7703], ["N", 0.3248, 0.1651, 0.961], ["Ta", 0.6521, 0.0187, 0.9369], ["O", 0.9737, 0.8304, 0.9093], ["Ta", 0.3264, 0.6617, 0.7723], ["N", 0.0323, 0.199, 0.6973], ["N", 0.4757, 0.4993, 0.9607], ["Ta", 0.1297, 0.9548, 0.8839], ["O", 0.8334, 0.1679, 0.6405], ["O", 0.673, 0.8704, 0.6408], ["O", 0.1525, 0.1278, 0.91], ["O", 0.0647, 0.5402, 0.8452], ["N", 0.6285, 0.1112, 0.9032], ["Al", 0.7893, 0.6764, 0.7724], ["O", 0.1573, 0.2018, 0.7461], ["O", 0.8087, 0.1519, 0.9631], ["Ta", 0.059, 0.0128, 0.7252], ["O", 0.0226, 0.0222, 0.8628], ["Al", 0.7633, 0.275, 0.8845], ["Ta", 0.8994, 0.2578, 0.8169], ["N", 0.4997, 0.8264, 0.9121], ["Ta", 0.7048, 0.6897, 0.7014], ["Ta", 0.5076, 0.3418, 0.6694], ["Ta", 0.2406, 0.7076, 0.8346], ["O", 0.8799, 0.6848, 0.6417], ["O", 0.318, 0.1226, 0.8594], ["Ta", 0.6524, 0.4337, 0.8291], ["O", 0.6885, 0.6584, 0.7408], ["O", 0.1785, 0.3246, 0.8636], ["Al", 0.9062, 0.4672, 0.7634], ["Ta", 0.2883, 0.4089, 0.8313], ["N", 0.5305, 0.6822, 0.6907], ["N", 0.4947, 0.0034, 0.9615], ["O", 0.7948, 0.0563, 0.8049], ["O", 0.7963, 0.9582, 0.9119], ["O", 0.3881, 0.8734, 0.8551], ["O", 0.2931, 0.2688, 0.8028], ["Al", 0.3246, 0.3169, 0.7651], ["O", 0.5145, 0.2148, 0.8094], ["O", 0.0301, 0.0057, 0.641], ["O", 0.6927, 0.0756, 0.6939], ["O", 0.3047, 0.9682, 0.9081], ["Ta", 0.1531, 0.381, 0.7279], ["N", 0.18, 0.4981, 0.691], ["Al", 0.4651, 0.2884, 0.875], ["O", 0.1837, 0.8624, 0.6401], ["Ta", 0.3682, 0.5392, 0.6704], ["Ta", 0.061, 0.4252, 0.9274], ["O", 0.5112, 0.0116, 0.6389], ["N", 0.9599, 0.8883, 0.7576], ["O", 0.9741, 0.244, 0.9093], ["Ta", 0.6656, 0.8613, 0.8126], ["O", 0.8584, 0.3652, 0.6861], ["O", 0.7592, 0.7675, 0.8021], ["O", 0.9189, 0.4571, 0.8978], ["Al", 0.0278, 0.8371, 0.6675], ["O", 0.1764, 0.8459, 0.9638], ["O", 0.19, 0.9804, 0.8056], ["N", 0.3005, 0.7478, 0.7359], ["O", 0.8558, 0.2351, 0.8565], ["N", 0.3474, 0.3521, 0.6867], ["N", 0.3205, 0.4841, 0.7564], ["N", 0.2104, 0.7394, 0.7943], ["O", 0.1017, 0.7804, 0.8644], ["O", 0.6361, 0.6794, 0.9134], ["O", 0.648, 0.8375, 0.8529], ["O", 0.3459, 0.6535, 0.6392], ["Al", 0.6473, 0.8216, 0.8913], ["O", 0.6702, 0.3632, 0.6397], ["Al", 0.1523, 0.1565, 0.9482], ["O", 0.3505, 0.678, 0.9656], ["O", 0.6971, 0.5222, 0.6837], ["Al", 0.9638, 0.5905, 0.8683], ["Al", 0.1796, 0.1726, 0.6637], ["O", 0.6683, 0.8389, 0.9631], ["Ta", 0.1143, 0.8551, 0.774], ["N", 0.48, 0.4252, 0.8447], ["Al", 0.7049, 0.2339, 0.7081], ["Al", 0.4472, 0.9442, 0.8912], ["Ta", 0.8413, 0.8311, 0.9381], ["Al", 0.6684, 0.0144, 0.6588], ["O", 0.6446, 0.3412, 0.963], ["N", 0.222, 0.9746, 0.7407], ["N", 0.1516, 0.3181, 0.6416], ["Ta", 0.4366, 0.6297, 0.9345], ["O", 0.5432, 0.2259, 0.6944], ["O", 0.6704, 0.4957, 0.789], ["N", 0.3389, 0.6054, 0.8213], ["O", 0.0928, 0.3351, 0.8077], ["O", 0.9861, 0.4846, 0.6402], ["Ta", 0.3852, 0.9525, 0.7279], ["Al", 0.3255, 0.9944, 0.9476], ["Al", 0.1274, 0.6258, 0.7109], ["O", 0.1573, 0.0165, 0.6865], ["O", 0.7544, 0.3674, 0.7389], ["Al", 0.8792, 0.5317, 0.6677], ["O", 0.6377, 0.3049, 0.8631], ["N", 0.2504, 0.5217, 0.9144], ["Ta", 0.0021, 0.3128, 0.6689], ["N", 0.809, 0.3431, 0.7951], ["O", 0.4596, 0.2871, 0.7532], ["N", 0.3517, 0.1733, 0.6427], ["O", 0.8225, 0.6811, 0.9637], ["O", 0.5221, 0.8023, 0.7823], ["Al", 0.0519, 0.1746, 0.885], ["O", 0.3742, 0.934, 0.6879], ["Al", 0.3497, 0.0044, 0.656], ["O", 0.8883, 0.8648, 0.6959], ["O", 0.4762, 0.3344, 0.91], ["N", 0.0563, 0.4739, 0.7433], ["Al", 0.4949, 0.3443, 0.947]]}, "structure_after_r2scan": {"lattice_angstrom": [[9.228, 5.328, 0.0], [-9.228, 5.328, 0.0], [0.0, 0.0, 45.364]], "sites_fractional": [["Si", 0.0006, 0.5002, 0.6038], ["Si", 0.1709, 0.8371, 0.6031], ["Si", 0.0052, 0.0029, 0.6042], ["Si", 0.1681, 0.3332, 0.6036], ["Si", 0.337, 0.6669, 0.6039], ["Si", 0.3371, 0.1704, 0.6047], ["Si", 0.5002, 0.5013, 0.6041], ["Si", 0.6703, 0.8398, 0.6055], ["Si", 0.5055, 0.0036, 0.602], ["Si", 0.6714, 0.3424, 0.6047], ["Si", 0.8435, 0.6722, 0.6052], ["Si", 0.8369, 0.169, 0.6031], ["C", 0.1693, 0.6684, 0.5911], ["C", 0.3377, 0.0035, 0.5901], ["C", 0.1708, 0.1684, 0.59], ["C", 0.3352, 0.5009, 0.5898], ["C", 0.5026, 0.8351, 0.5901], ["C", 0.5025, 0.3362, 0.5905], ["C", 0.6714, 0.6704, 0.593], ["C", 0.8374, 0.0024, 0.5903], ["C", 0.671, 0.1727, 0.5904], ["C", 0.8371, 0.5046, 0.59], ["C", 0.0043, 0.8367, 0.59], ["C", 0.0022, 0.3352, 0.5898], ["Si", 0.1669, 0.6667, 0.5489], ["Si", 0.3338, 0.0007, 0.5484], ["Si", 0.1675, 0.1669, 0.5486], ["Si", 0.3334, 0.4997, 0.5485], ["Si", 0.5004, 0.8332, 0.5485], ["Si", 0.5, 0.3336, 0.5488], ["Si", 0.6677, 0.6674, 0.5496], ["Si", 0.8341, 0.0002, 0.5488], ["Si", 0.6676, 0.1682, 0.5486], ["Si", 0.8338, 0.5008, 0.5486], ["Si", 0.0004, 0.8336, 0.5485], ["Si", 0.0001, 0.3334, 0.5484], ["C", 0.1667, 0.5, 0.5348], ["C", 0.3333, 0.8333, 0.5348], ["C", 0.1667, 1.0, 0.5348], ["C", 0.3333, 0.3333, 0.5348], ["C", 0.5, 0.6667, 0.5348], ["C", 0.5, 0.1667, 0.5348], ["C", 0.6667, 0.5, 0.5348], ["C", 0.8333, 0.8333, 0.5348], ["C", 0.6667, 1.0, 0.5348], ["C", 0.8333, 0.3333, 0.5348], ["C", 0.0, 0.6667, 0.5348], ["C", 0.0, 0.1667, 0.5348], ["Si", 0.1667, 0.5, 0.4931], ["Si", 0.3333, 0.8333, 0.4931], ["Si", 0.1667, 1.0, 0.4931], ["Si", 0.3333, 0.3333, 0.4931], ["Si", 0.5, 0.6667, 0.4931], ["Si", 0.5, 0.1667, 0.4931], ["Si", 0.6667, 0.5, 0.4931], ["Si", 0.8333, 0.8333, 0.4931], ["Si", 0.6667, 1.0, 0.4931], ["Si", 0.8333, 0.3333, 0.4931], ["Si", 0.0, 0.6667, 0.4931], ["Si", 0.0, 0.1667, 0.4931], ["C", 0.1667, 0.6667, 0.4792], ["C", 0.3333, 0.0, 0.4792], ["C", 0.1667, 0.1667, 0.4792], ["C", 0.3333, 0.5, 0.4792], ["C", 0.5, 0.8333, 0.4792], ["C", 0.5, 0.3333, 0.4792], ["C", 0.6667, 0.6667, 0.4792], ["C", 0.8333, 0.0, 0.4792], ["C", 0.6667, 0.1667, 0.4792], ["C", 0.8333, 0.5, 0.4792], ["C", 0.0, 0.8333, 0.4792], ["C", 0.0, 0.3333, 0.4792], ["Si", 0.1667, 0.6667, 0.4376], ["Si", 0.3333, 0.0, 0.4376], ["Si", 0.1667, 0.1667, 0.4376], ["Si", 0.3333, 0.5, 0.4376], ["Si", 0.5, 0.8333, 0.4376], ["Si", 0.5, 0.3333, 0.4376], ["Si", 0.6667, 0.6667, 0.4376], ["Si", 0.8333, 0.0, 0.4376], ["Si", 0.6667, 0.1667, 0.4376], ["Si", 0.8333, 0.5, 0.4376], ["Si", 0.0, 0.8333, 0.4376], ["Si", 0.0, 0.3333, 0.4376], ["C", 1.0, 0.5, 0.4238], ["C", 0.1667, 0.8333, 0.4238], ["C", 0.0, 0.0, 0.4238], ["C", 0.1667, 0.3333, 0.4238], ["C", 0.3333, 0.6667, 0.4238], ["C", 0.3333, 0.1667, 0.4238], ["C", 0.5, 0.5, 0.4238], ["C", 0.6667, 0.8333, 0.4238], ["C", 0.5, 1.0, 0.4238], ["C", 0.6667, 0.3333, 0.4238], ["C", 0.8333, 0.6667, 0.4238], ["C", 0.8333, 0.1667, 0.4238], ["Si", 1.0, 0.5, 0.3821], ["Si", 0.1667, 0.8333, 0.3821], ["Si", 0.0, 0.0, 0.3821], ["Si", 0.1667, 0.3333, 0.3821], ["Si", 0.3333, 0.6667, 0.3821], ["Si", 0.3333, 0.1667, 0.3821], ["Si", 0.5, 0.5, 0.3821], ["Si", 0.6667, 0.8333, 0.3821], ["Si", 0.5, 1.0, 0.3821], ["Si", 0.6667, 0.3333, 0.3821], ["Si", 0.8333, 0.6667, 0.3821], ["Si", 0.8333, 0.1667, 0.3821], ["C", 0.1667, 0.6667, 0.3682], ["C", 0.3333, 0.0, 0.3682], ["C", 0.1667, 0.1667, 0.3682], ["C", 0.3333, 0.5, 0.3682], ["C", 0.5, 0.8333, 0.3682], ["C", 0.5, 0.3333, 0.3682], ["C", 0.6667, 0.6667, 0.3682], ["C", 0.8333, 0.0, 0.3682], ["C", 0.6667, 0.1667, 0.3682], ["C", 0.8333, 0.5, 0.3682], ["C", 0.0, 0.8333, 0.3682], ["C", 0.0, 0.3333, 0.3682], ["H", 0.1667, 0.6667, 0.3446], ["H", 0.3333, 0.0, 0.3446], ["H", 0.1667, 0.1667, 0.3446], ["H", 0.3333, 0.5, 0.3446], ["H", 0.5, 0.8333, 0.3446], ["H", 0.5, 0.3333, 0.3446], ["H", 0.6667, 0.6667, 0.3446], ["H", 0.8333, 0.0, 0.3446], ["H", 0.6667, 0.1667, 0.3446], ["H", 0.8333, 0.5, 0.3446], ["H", 0.0, 0.8333, 0.3446], ["H", 0.0, 0.3333, 0.3446], ["Si", 0.9993, 0.4965, 0.999], ["Si", 0.1639, 0.8308, 0.9999], ["Si", 0.9925, 0.9921, 0.0004], ["Si", 0.1585, 0.3274, 0.9994], ["Si", 0.3327, 0.6659, 0.0014], ["Si", 0.3307, 0.1631, 0.0003], ["Si", 0.4913, 0.4961, 0.999], ["Si", 0.6636, 0.8303, 0.0008], ["Si", 0.4975, 0.9976, 0.0003], ["Si", 0.6607, 0.3315, 0.9987], ["Si", 0.8279, 0.6628, 0.0006], ["Si", 0.8263, 0.1618, 0.9998], ["C", 0.1639, 0.664, 0.0134], ["C", 0.331, 0.9975, 0.0144], ["C", 0.162, 0.1627, 0.0132], ["C", 0.3255, 0.495, 0.0137], ["C", 0.4991, 0.8323, 0.0145], ["C", 0.4956, 0.3318, 0.0139], ["C", 0.6609, 0.6625, 0.0138], ["C", 0.8294, 0.9974, 0.0141], ["C", 0.6636, 0.1661, 0.0136], ["C", 0.8317, 0.497, 0.0124], ["C", 0.9961, 0.8285, 0.0141], ["C", 0.9946, 0.3287, 0.0132], ["Si", 0.1659, 0.6661, 0.0552], ["Si", 0.3333, 0.9999, 0.0555], ["Si", 0.166, 0.1662, 0.0552], ["Si", 0.3317, 0.4985, 0.0553], ["Si", 0.5002, 0.8335, 0.0558], ["Si", 0.4992, 0.3331, 0.0552], ["Si", 0.6652, 0.6657, 0.0554], ["Si", 0.8326, 0.9996, 0.0556], ["Si", 0.666, 0.1668, 0.0552], ["Si", 0.8332, 0.4993, 0.0548], ["Si", 0.9994, 0.8325, 0.0555], ["Si", 0.999, 0.3325, 0.0552], ["C", 0.1667, 0.5, 0.0693], ["C", 0.3333, 0.8333, 0.0693], ["C", 0.1667, 1.0, 0.0693], ["C", 0.3333, 0.3333, 0.0693], ["C", 0.5, 0.6667, 0.0693], ["C", 0.5, 0.1667, 0.0693], ["C", 0.6667, 0.5, 0.0693], ["C", 0.8333, 0.8333, 0.0693], ["C", 0.6667, 1.0, 0.0693], ["C", 0.8333, 0.3333, 0.0693], ["C", 0.0, 0.6667, 0.0693], ["C", 0.0, 0.1667, 0.0693], ["Si", 0.1667, 0.5, 0.111], ["Si", 0.3333, 0.8333, 0.111], ["Si", 0.1667, 1.0, 0.111], ["Si", 0.3333, 0.3333, 0.111], ["Si", 0.5, 0.6667, 0.111], ["Si", 0.5, 0.1667, 0.111], ["Si", 0.6667, 0.5, 0.111], ["Si", 0.8333, 0.8333, 0.111], ["Si", 0.6667, 1.0, 0.111], ["Si", 0.8333, 0.3333, 0.111], ["Si", 0.0, 0.6667, 0.111], ["Si", 0.0, 0.1667, 0.111], ["C", 0.1667, 0.6667, 0.1249], ["C", 0.3333, 0.0, 0.1249], ["C", 0.1667, 0.1667, 0.1249], ["C", 0.3333, 0.5, 0.1249], ["C", 0.5, 0.8333, 0.1249], ["C", 0.5, 0.3333, 0.1249], ["C", 0.6667, 0.6667, 0.1249], ["C", 0.8333, 0.0, 0.1249], ["C", 0.6667, 0.1667, 0.1249], ["C", 0.8333, 0.5, 0.1249], ["C", 0.0, 0.8333, 0.1249], ["C", 0.0, 0.3333, 0.1249], ["Si", 0.1667, 0.6667, 0.1665], ["Si", 0.3333, 0.0, 0.1665], ["Si", 0.1667, 0.1667, 0.1665], ["Si", 0.3333, 0.5, 0.1665], ["Si", 0.5, 0.8333, 0.1665], ["Si", 0.5, 0.3333, 0.1665], ["Si", 0.6667, 0.6667, 0.1665], ["Si", 0.8333, 0.0, 0.1665], ["Si", 0.6667, 0.1667, 0.1665], ["Si", 0.8333, 0.5, 0.1665], ["Si", 0.0, 0.8333, 0.1665], ["Si", 0.0, 0.3333, 0.1665], ["C", 1.0, 0.5, 0.1803], ["C", 0.1667, 0.8333, 0.1803], ["C", 0.0, 0.0, 0.1803], ["C", 0.1667, 0.3333, 0.1803], ["C", 0.3333, 0.6667, 0.1803], ["C", 0.3333, 0.1667, 0.1803], ["C", 0.5, 0.5, 0.1803], ["C", 0.6667, 0.8333, 0.1803], ["C", 0.5, 1.0, 0.1803], ["C", 0.6667, 0.3333, 0.1803], ["C", 0.8333, 0.6667, 0.1803], ["C", 0.8333, 0.1667, 0.1803], ["Si", 1.0, 0.5, 0.222], ["Si", 0.1667, 0.8333, 0.222], ["Si", 0.0, 0.0, 0.222], ["Si", 0.1667, 0.3333, 0.222], ["Si", 0.3333, 0.6667, 0.222], ["Si", 0.3333, 0.1667, 0.222], ["Si", 0.5, 0.5, 0.222], ["Si", 0.6667, 0.8333, 0.222], ["Si", 0.5, 1.0, 0.222], ["Si", 0.6667, 0.3333, 0.222], ["Si", 0.8333, 0.6667, 0.222], ["Si", 0.8333, 0.1667, 0.222], ["C", 0.1667, 0.6667, 0.2359], ["C", 0.3333, 0.0, 0.2359], ["C", 0.1667, 0.1667, 0.2359], ["C", 0.3333, 0.5, 0.2359], ["C", 0.5, 0.8333, 0.2359], ["C", 0.5, 0.3333, 0.2359], ["C", 0.6667, 0.6667, 0.2359], ["C", 0.8333, 0.0, 0.2359], ["C", 0.6667, 0.1667, 0.2359], ["C", 0.8333, 0.5, 0.2359], ["C", 0.0, 0.8333, 0.2359], ["C", 0.0, 0.3333, 0.2359], ["H", 0.1667, 0.6667, 0.2595], ["H", 0.3333, 0.0, 0.2595], ["H", 0.1667, 0.1667, 0.2595], ["H", 0.3333, 0.5, 0.2595], ["H", 0.5, 0.8333, 0.2595], ["H", 0.5, 0.3333, 0.2595], ["H", 0.6667, 0.6667, 0.2595], ["H", 0.8333, 0.0, 0.2595], ["H", 0.6667, 0.1667, 0.2595], ["H", 0.8333, 0.5, 0.2595], ["H", 0.0, 0.8333, 0.2595], ["H", 0.0, 0.3333, 0.2595], ["Al", 0.3247, 0.0996, 0.8203], ["Ta", 0.5859, 0.2176, 0.7695], ["O", 0.8269, 0.5392, 0.8462], ["N", 0.5296, 0.0373, 0.7528], ["O", 0.4822, 0.4879, 0.6407], ["N", 0.9854, 0.9838, 0.9622], ["O", 0.1346, 0.3001, 0.9619], ["N", 0.9996, 0.6634, 0.6912], ["O", 0.0147, 0.4854, 0.9629], ["O", 0.9398, 0.6007, 0.7694], ["N", 0.3259, 0.1583, 0.9615], ["Ta", 0.652, 0.0077, 0.9382], ["O", 0.9741, 0.8161, 0.9108], ["Ta", 0.3165, 0.6235, 0.7743], ["N", 0.0329, 0.1974, 0.6936], ["N", 0.4718, 0.4873, 0.9613], ["Ta", 0.1279, 0.934, 0.8846], ["O", 0.8291, 0.1635, 0.6402], ["O", 0.6697, 0.8638, 0.6409], ["O", 0.1541, 0.1102, 0.9106], ["O", 0.0924, 0.5219, 0.8535], ["N", 0.6273, 0.0933, 0.9036], ["Al", 0.7944, 0.6442, 0.7727], ["O", 0.1352, 0.1653, 0.7454], ["O", 0.8095, 0.1473, 0.9632], ["Ta", 0.0474, 0.9687, 0.7283], ["O", 0.0231, 0.0048, 0.8634], ["Al", 0.7627, 0.2541, 0.8844], ["Ta", 0.8854, 0.2035, 0.8162], ["N", 0.4977, 0.8116, 0.9129], ["Ta", 0.6909, 0.677, 0.7049], ["Ta", 0.4916, 0.3361, 0.6704], ["Ta", 0.2519, 0.6794, 0.8376], ["O", 0.8798, 0.6813, 0.6414], ["O", 0.3154, 0.0981, 0.8592], ["Ta", 0.6534, 0.4031, 0.8286], ["O", 0.6775, 0.6249, 0.7432], ["O", 0.1943, 0.3069, 0.8652], ["Al", 0.8932, 0.4184, 0.7632], ["Ta", 0.2892, 0.3786, 0.831], ["N", 0.5182, 0.6781, 0.6946], ["N", 0.4956, 0.996, 0.962], ["O", 0.7777, 0.9992, 0.8061], ["O", 0.7953, 0.9426, 0.9116], ["O", 0.3896, 0.8552, 0.856], ["O", 0.2783, 0.2259, 0.8037], ["Al", 0.3015, 0.2733, 0.7658], ["O", 0.5118, 0.1864, 0.8105], ["O", 0.0195, 0.002, 0.64], ["O", 0.6777, 0.0612, 0.6939], ["O", 0.305, 0.9542, 0.9087], ["Ta", 0.1495, 0.3524, 0.7249], ["N", 0.1762, 0.4955, 0.6905], ["Al", 0.4618, 0.2651, 0.8749], ["O", 0.185, 0.8576, 0.6398], ["Ta", 0.365, 0.5427, 0.6711], ["Ta", 0.0568, 0.4028, 0.9291], ["O", 0.5112, 0.0109, 0.6391], ["N", 0.9628, 0.842, 0.7612], ["O", 0.9751, 0.2259, 0.9087], ["Ta", 0.6423, 0.8041, 0.8132], ["O", 0.8498, 0.3576, 0.6843], ["O", 0.7405, 0.7137, 0.8036], ["O", 0.9091, 0.4315, 0.8988], ["Al", 0.0362, 0.8147, 0.6662], ["O", 0.1769, 0.8427, 0.9644], ["O", 0.208, 0.938, 0.8027], ["N", 0.2543, 0.7182, 0.7415], ["O", 0.8492, 0.2098, 0.8555], ["N", 0.345, 0.3558, 0.6904], ["N", 0.3019, 0.4451, 0.7586], ["N", 0.194, 0.6836, 0.7978], ["O", 0.0961, 0.7581, 0.8661], ["O", 0.6323, 0.6637, 0.9149], ["O", 0.6374, 0.7995, 0.8538], ["O", 0.3447, 0.6553, 0.6397], ["Al", 0.6441, 0.8035, 0.8923], ["O", 0.6756, 0.3701, 0.6405], ["Al", 0.1525, 0.1457, 0.9484], ["O", 0.353, 0.6713, 0.9657], ["O", 0.6848, 0.5162, 0.6839], ["Al", 0.9694, 0.5665, 0.8698], ["Al", 0.1522, 0.1497, 0.6636], ["O", 0.6706, 0.8359, 0.9637], ["Ta", 0.1258, 0.8043, 0.7721], ["N", 0.4815, 0.3999, 0.8435], ["Al", 0.6982, 0.226, 0.7046], ["Al", 0.4468, 0.9292, 0.8921], ["Ta", 0.8436, 0.8239, 0.9388], ["Al", 0.6677, 0.0091, 0.6582], ["O", 0.6431, 0.3339, 0.9634], ["N", 0.2189, 0.9517, 0.7397], ["N", 0.1537, 0.3174, 0.6412], ["Ta", 0.4334, 0.6163, 0.9349], ["O", 0.5316, 0.2145, 0.6931], ["O", 0.6745, 0.4556, 0.7878], ["N", 0.3579, 0.5852, 0.8218], ["O", 0.0844, 0.3014, 0.8104], ["O", 0.9843, 0.4843, 0.6397], ["Ta", 0.3718, 0.9173, 0.7275], ["Al", 0.327, 0.9879, 0.9481], ["Al", 0.0984, 0.594, 0.7121], ["O", 0.1336, 0.9904, 0.6863], ["O", 0.7384, 0.3233, 0.7389], ["Al", 0.8559, 0.5163, 0.6656], ["O", 0.632, 0.2775, 0.8632], ["N", 0.2451, 0.5034, 0.916], ["Ta", 0.005, 0.3187, 0.6668], ["N", 0.7998, 0.2917, 0.7942], ["O", 0.4425, 0.251, 0.7546], ["N", 0.3411, 0.166, 0.6438], ["O", 0.8207, 0.6739, 0.9645], ["O", 0.5121, 0.7664, 0.7794], ["Al", 0.0571, 0.1582, 0.8854], ["O", 0.3587, 0.9109, 0.6871], ["Al", 0.3519, 0.0019, 0.6565], ["O", 0.8615, 0.8601, 0.7047], ["O", 0.4734, 0.3169, 0.9096], ["N", 0.0367, 0.4271, 0.7401], ["Al", 0.4947, 0.3357, 0.9467]]}, "definitions": "The barrier for holes is the channel's valence edge less the insulator's, and that for electrons is the insulator's conduction edge less the channel's. By our own rule, the glass's valence edge passes over one filled level for every 20 anions, which in oxides usually puts it 0.2 to 0.7 eV under the highest, and with nitrogen can put it further. Its conduction edge passes over up to as many empty levels that are spread over fewer than ten atoms.", "run_times": ["r²SCAN and HSE06 on the channel's crystal (8 atoms): 8 s on 16 vCPUs (Intel Xeon).", "melt, quench and vibrations of the glass with PET-MAD, 6 runs (115 atoms): 1,092 to 2,468 s each on 4 vCPUs (AMD EPYC, Intel Xeon).", "r²SCAN relaxation of the glass in the DFT code, 6 runs (115 atoms): 115 to 683 s each on 16 vCPUs (AMD EPYC).", "levels of the glass in the DFT code, once with HSE06 and twice with dielectric-dependent PBE0, 6 runs (115 atoms): 207 to 1,092 s each on 16 vCPUs (AMD EPYC).", "melt and quench of the insulator on the channel with PET-MAD, 10 runs (288 atoms): 711 to 1,909 s each on 16 vCPUs (AMD EPYC, Intel Xeon).", "r²SCAN relaxation of the stack in the DFT code, 10 runs (384 atoms): 188 to 749 s each on 16 vCPUs (AMD EPYC, Intel Xeon)."]}